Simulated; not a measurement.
{"formula": "C3H11AlOSi", "space_group": "C2/c", "property": "Bader charges", "method": {"name": "r²SCAN+rVV10, with Bader's analysis of the density", "program": "our DFT code", "known_error": "In our tests on over 100 crystals, our DFT code's and VASP's mean charges of an element differed by 0.01 e in the median, and by about 0.3 e at most, in perchlorates, where our DFT code's match a calculation with all the electrons."}, "notes": ["Sites are numbered by element in the order of the structure's list, and are given only where an element's atoms differ by 0.05 e or more.", "A Bader charge is not an oxidation state: in a salt it's usually smaller, and in an alloy it also counts how the atoms share the space.", "Our own script averages the atoms' charges, and gives any maximum of the density on a bond between two like atoms of a non-metal or metalloid to those atoms.", "The remaining notes are on the crystal's structure and ground state.", "The gap in r²SCAN+rVV10 is typically 20 to 30% too narrow, by our tests."], "structure": {"cell": {"a": 19.071, "b": 7.558, "c": 9.619, "beta": 99.14}, "sites": [["Al", "8f", 0.0052, 0.1253, 0.1105], ["H", "8f", 0.0331, 0.3202, 0.0927], ["H", "8f", 0.0587, 0.1064, 0.291], ["H", "8f", 0.0707, 0.3642, 0.7894], ["H", "8f", 0.1038, 0.1744, 0.8856], ["H", "8f", 0.1127, 0.4463, 0.5078], ["H", "8f", 0.1621, 0.3438, 0.8519], ["H", "8f", 0.155, 0.2901, 0.4124], ["H", "8f", 0.1842, 0.1157, 0.2344], ["H", "8f", 0.2035, 0.3969, 0.5605], ["H", "8f", 0.207, 0.0682, 0.0674], ["H", "8f", 0.249, 0.0472, 0.7174], ["Si", "8f", 0.1288, 0.1655, 0.639], ["C", "8f", 0.1147, 0.2699, 0.8068], ["C", "8f", 0.1519, 0.3397, 0.5178], ["C", "8f", 0.1985, -0.0094, 0.6672], ["O", "8f", 0.0529, 0.0689, 0.5619]], "relaxed_in": "r²SCAN+rVV10", "starting_structure": "a measured one from the Crystallography Open Database"}, "values": {"mean_charges_e": {"Al": 2.43, "H": -0.12, "Si": 3.04, "C": -0.81, "O": -1.73}, "charges_of_unlike_sites_e": {"H1": -0.74, "H2": -0.81, "H3": 0.04, "H4": 0.02, "H5": 0.05, "H6": 0.03, "H7": 0.02, "H8": 0.02, "H9": 0.02, "H10": 0.02, "H11": 0.02}, "mean_basin_volumes_Å3": {"Al": 4.5, "H": 8.7, "Si": 4.0, "C": 14.4, "O": 16.2}}, "ground_state": {"method": "r²SCAN+rVV10", "program": "our DFT code", "energy_above_hull_meV_per_atom": 81, "magnetic_order": "none"}, "notes_on_the_results": {"notes": ["The basins leave out 4% of the cell, where the density is under 0.001 electrons per bohr³.", "The remaining notes are on the crystal's structure and ground state.", "Its volume ends 7% smaller than in the measured structure from which it began. The calculation leaves out thermal and zero-point expansion."]}, "run_times": {"this_property": ["Our DFT code, r²SCAN+rVV10 single point with Bader charges (68 atoms, 64 k-points): 40 s on 16 vCPUs (AMD EPYC)."]}}